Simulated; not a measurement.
{"formula": "Au5Sn4Sb", "space_group": "R-3m", "property": "relaxed structure and formation energy", "method": {"name": "r²SCAN", "program": "dft", "known_error": "On alloys and other crystals with few anions or none in our tests, it missed measured formation enthalpies by 0.05 eV per atom and volumes by 1.5% on average. Its competing phases and elements may have used any of our builds. Put on one zero, their energies agreed within 0.13 meV per atom in nine of ten, but about one magnetic run in fifty ended in another state."}, "notes": ["A learned potential took the relaxation's first steps, and DFT finished it. No distortion of lower symmetry was looked for, except any that an order of spins or orbitals brings, so the crystal may be unstable against one.", "The values with spin–orbit coupling rest on a further run, with no atom moved. All the others leave it out.", "The hull is built from a list of measured and predicted phases of these elements, in the same method. Most of those were relaxed by a learned potential and then loosely by DFT, which in a few left the potential's cell as it was.", "In our tests the cohesive energies of 22 transition metals missed by 0.4 eV per atom on average, and a compound carries its elements' errors in proportion.", "The states at the Fermi level are averaged over about 0.1 eV.", "A label such as Au1 counts that element's sites, in the structure's order.", "The formation energy is relative to fcc Au, grey Sn and rhombohedral Sb.", "Our list of phases has no other structure of this formula, so none was compared.", "r²SCAN puts grey tin, the reference for Sn, about 0.1 eV per atom too far below white tin, the metal (against the real difference in Mehl et al., arXiv:2010.07168). So a metal's formation energy can be about 0.1 eV too high for each Sn atom, as our fit to measured intermetallics also finds, with a wide scatter. That changes its energy above the hull only where elemental Sn is a competing phase."], "values": {"formation_energy_eV_per_atom": -0.076, "energy_above_hull_meV_per_atom": 37, "cohesive_energy_eV_per_atom": 3.35, "band_gap_eV": 0.0, "states_at_fermi_level_per_eV_per_atom": 0.45, "unenhanced_sommerfeld_coefficient_mJ_per_K2_per_mol_of_atoms": 1.06, "density_g_per_cm3": 11.4, "volume_Å3_per_atom": 23.04, "magnetic_order": "none", "formation_energy_with_spin_orbit_eV_per_atom": -0.074, "band_gap_with_spin_orbit_eV": 0.0, "states_at_fermi_level_with_spin_orbit_per_eV_per_atom": 0.45, "dimensions_of_bonding": 3, "is_polar": false, "nearest_neighbours_Å": {"Au–Sn": 2.84, "Au–Sb": 2.85}, "neighbours": {"Au1": "6 Sn at 2.84 Å [octahedron]", "Au2": "3 Sn at 2.84 Å and 3 Sb at 2.85 Å", "Au3": "6 Sn (3 at 2.84 and 3 at 2.86 Å) [octahedron]", "Sn1": "6 Au (3 at 2.84 and 3 at 2.86 Å) [octahedron]", "Sn2": "6 Au at 2.84 Å [octahedron]", "Sb": "6 Au at 2.85 Å [octahedron]"}, "shortest_distances_of_other_pairs_Å": {"Sn–Sn": 3.93, "Au–Au": 3.94, "Sn–Sb": 3.94}, "lowest_mixture_of_other_formulas": [{"formula": "AuSn", "space_group": "P6_3/mmc", "share_of_atoms": 0.8, "formation_energy_eV_per_atom": -0.13, "structure_is_from": "the Materials Project"}, {"formula": "AuSb2", "space_group": "Pa-3", "share_of_atoms": 0.15, "formation_energy_eV_per_atom": -0.059, "structure_is_from": "the Materials Project"}, {"formula": "Au", "share_of_atoms": 0.05}], "energy_above_that_mixture_meV_per_atom": 37}, "structure": {"cell": {"a": 4.104, "c": 47.374}, "sites": [["Au", "3a", 0, 0, 0], ["Au", "6c", 0, 0, 0.2002], ["Au", "6c", 0, 0, 0.3997], ["Sn", "6c", 0, 0, 0.1002], ["Sn", "6c", 0, 0, 0.3002], ["Sb", "3b", 0, 0, 0.5]], "relaxed_in": "r²SCAN", "before_relaxation": {"source": "a calculated one from the Alexandria database", "space_group": "R-3m", "cell": {"a": 4.02, "c": 50.969}, "sites": [["Au", "3a", 0, 0, 0], ["Au", "6c", 0, 0, 0.1996], ["Au", "6c", 0, 0, 0.4003], ["Sn", "6c", 0, 0, 0.1007], ["Sn", "6c", 0, 0, 0.3], ["Sb", "3b", 0, 0, 0.5]]}}, "notes_on_the_results": {"notes": ["No lower state came from starting with parallel spins."]}, "run_times": {"relaxation_and_ground_state": ["The learned potential PET-MAD, first guess at the structure, which DFT may not use (10 atoms): 11 s on 4 vCPUs (AMD EPYC).", "r²SCAN single point, 5 runs (10 atoms): from 10 s (169 k-points, light settings) to 21 s (432 k-points) on 4 vCPUs (AMD EPYC), summing to 73 s.", "r²SCAN relaxation, 3 runs (10 atoms): from 14 s (432 k-points, 4 steps) to 17 s (196 k-points, 9 steps) on 16 vCPUs (AMD EPYC), summing to 46 s.", "r²SCAN single point with band energies (10 atoms, 200 k-points, bands at 111 k-points): 11 s on 16 vCPUs (AMD EPYC).", "r²SCAN single point with density of states (10 atoms, 100 k-points, 800-point k-mesh for the density of states): 10 s on 16 vCPUs (AMD EPYC).", "r²SCAN+SOC single point with density of states (10 atoms, 100 k-points, 800-point k-mesh for the density of states): 24 s on 16 vCPUs (AMD EPYC).", "Together these used 30 vCPU-minutes."]}}